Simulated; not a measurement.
{"formula": "InGa3N4", "space_group": "P-43m", "property": "point defect", "of": {"defect": "interstitial N"}, "method": {"name": "HSE06 supercell at one k-point, with the atoms held where r²SCAN left them after a search in PBEsol, and corrected for its size", "program": "VASP 6.6.1, with our DFT code for the band gap and the permittivities, and pydefect 0.10.1 for the correction", "known_error": "This sort of defect wasn't checked systematically, but donors' levels deeper than 0.1 eV were 0.3 eV from measured ones on average, and anion vacancies' 0.5 eV."}, "notes": ["Each charge's spin was chosen at a k-point that splits degenerate levels, and in PBEsol unless another came close there, so a higher one may be the true one. Only its likeliest places were calculated, so a lower one may have been missed. Only the nearest neighbours are listed, so longer bonds may be left out.", "The remaining notes are on the crystal's structure and ground state.", "The gap in r²SCAN is typically 20 to 30% too narrow, by our tests."], "caution": "Some of these results are doubtful; see the notes after them.", "values": {"host_band_gap_eV": 2.14, "stable_charges": [2, 1, 0], "transition_levels": [{"charges": "+2/+1", "above_valence_band_eV": 0.66, "below_conduction_band_eV": 1.48}, {"charges": "+1/0", "above_valence_band_eV": 1.65, "below_conduction_band_eV": 0.49}]}, "structure": {"cell": {"a": 4.623}, "sites": [["In", "1a", 0, 0, 0], ["Ga", "3c", 0, 0.5, 0.5], ["N", "4e", 0.2645, 0.2645, 0.2645]], "relaxed_in": "r²SCAN", "starting_structure": "a calculated one from the Alexandria database"}, "ground_state": {"method": "r²SCAN", "program": "our DFT code", "energy_above_hull_meV_per_atom": 55, "magnetic_order": "none"}, "notes_on_the_results": {"notes": ["Charges from +3 to −3 were calculated, in a supercell of 72 atoms whose images lie 10.3 Å apart. There, at one mean-value k-point, away from Γ, VASP relaxed 25 defect structures with PBEsol, and then, with r²SCAN, the best at each charge that the defect held. A relaxation stops, often at its first step in the second functional, once it is predicted to gain under 4 meV more in the first or 8 meV in the second, and that gain is counted. One that runs out of steps may have up to 50 meV left. The size correction (after Kumagai and Oba) uses a static permittivity of 11.0.", "VASP then ran HSE06 on five of the defect's structures and on the perfect cell, with the atoms held. Those are the states that were stable in r²SCAN or might become so, and the hybrid hasn't tested any other charge. The valence-band top is the perfect cell's highest level, moved by r²SCAN's step from its k-point to the true top, and the gap of 2.1 eV is HSE06's by our DFT code.", "As the Fermi level rises through the gap, the defect's charge goes from +2 to +1, then 0. (+2/+1) lies 0.66 eV above the valence-band top and 1.48 eV below the conduction-band bottom. (+1/0) lies 1.65 eV above the valence-band top and 0.49 eV below the conduction-band bottom. No negative state was found to be stable in the gap (though the crossing (0/−1) lies only 0.34 eV inside the conduction band).", "Counting from the valence-band top, the study from r²SCAN's energies, in the same gap, has (+3/+2) at 0.04 eV; (+2/+1) at 0.71 eV; (+1/0) at 1.66 eV.", "At a charge of 0, with one unpaired electron and 85% of the atoms' spin on two N, it has 1 N at 1.41 Å, and one N atom has moved 0.7 Å away from it. At a charge of +1, with two unpaired electrons and 80% of the atoms' spin on two N, it has 1 N at 1.31 Å. At a charge of +2, with one unpaired electron and 74% of the atoms' spin on two N, it has 1 N at 1.21 Å.", "At a charge of +3, HSE06 leaves a force of 3.1 eV/Å, net of any in the perfect cell, on an atom of a localised state that misses being stable by 0.13 eV, so that state might gain up to some tenths of an eV by relaxing."]}, "run_times": {"this_property": ["Our DFT code, r²SCAN single point (8 atoms, 5×5×5 k-mesh): 5 s on 4 vCPUs (Intel Xeon Platinum 8375C).", "Our DFT code, HSE06 single point (8 atoms, 128 k-points): 11 s on 16 vCPUs (AMD EPYC).", "Our DFT code, r²SCAN single point with band energies (8 atoms, 256 k-points, bands at 4 k-points): 3 s on 4 vCPUs (Intel Xeon 6975P-C).", "Our DFT code, r²SCAN DFPT Γ-point phonons, permittivity and Born charges with their ground state (8 atoms, 256 k-points, further k-points of its own for the field's response): 55 s on 4 vCPUs (Intel Xeon 6975P-C).", "pydefect, finite-size charge corrections, 33 runs: 2 to 3 s each on 4 vCPUs (AMD EPYC), summing to 67 s.", "Its runs, timed or not, include those on the perfect crystal, and the semilocal search for the defect's structures."]}}